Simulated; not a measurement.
{"formula": "Zr2Te", "space_group": "C2/m", "property": "surface energy and work function", "of": {"face": "(1 0 0)", "termination": "Te, with Zr at 0.10 Å beneath it as cut"}, "method": {"name": "r²SCAN+rVV10 on a slab", "program": "dft", "known_error": "In our r²SCAN tests, work functions were 0.2 eV too low on average and up to 0.7 (37 faces of 16 crystals), and five elements' mean surface energies within 21% of measurement; compounds' are untested."}, "notes": ["The surface stress is rough: in our test on one face of a metal, it went from 0.8 to 1.9 N/m with the mesh and the thickness.", "The cut breaks 12.9 Zr–Zr (3.07 to 3.38 Å) and 5.2 Zr–Te (3.13 Å) bonds per nm², for the two new faces together.", "The slab is bare and stoichiometric. A learned potential (PET-OMat) chose its cut and starting positions, from which r²SCAN+rVV10 relaxed it. A reconstruction may have been missed, and no other thickness was tried.", "The values leave out spin–orbit coupling."], "caution": "The crystal's structure or ground state is in some doubt; see the notes after the results.", "values": {"surface_energy_J_per_m2": 1.04, "work_function_eV": 4.03, "tensile_surface_stress_averaged_over_directions_N_per_m": 0.2, "outer_atoms_move_out_from_slab_middle_A": {"Te": 0.03}}, "structure": {"cell": {"a": 15.36, "b": 3.83, "c": 10.133, "beta": 90.16}, "sites": [["Zr", "4i", 0.0798, 0, 0.4092], ["Zr", "4i", 0.2122, 0, 0.1245], ["Zr", "4i", 0.2652, 0, 0.6146], ["Zr", "4i", 0.4021, 0, 0.3555], ["Te", "4i", 0.1444, 0, 0.8564], ["Te", "4i", 0.4268, 0, 0.8114]], "relaxed_in": "r²SCAN+rVV10", "starting_structure": "a calculated one from the Alexandria database", "slab": {"atoms": 24, "thickness_A": 15.4, "surface_cell": {"a": 3.83, "b": 10.13, "gamma": 90.0}}}, "ground_state": {"method": "r²SCAN+rVV10", "program": "dft", "energy_above_hull_meV_per_atom": 48, "magnetic_order": "none"}, "notes_on_the_results": {"notes": ["The remaining notes are on the crystal's structure and ground state.", "The crystal lies 48 meV per atom above another structure of this formula, one built by analogy with a form of Zr₂Se, in space group Pnnm.", "Another structure of this formula, one from the Materials Project in space group Pnma, lies 46 meV per atom below the crystal."]}, "run_times": {"this_property": ["The learned potential PET-OMat, first guess at the structure, which DFT may not use (12 atoms): 7 s on 4 vCPUs (Intel Xeon).", "The learned potential PET-OMat, screening and relaxations of candidate slabs, 3 runs (at most 112 atoms): from 30 s (1 face) to 3.2 min (15 faces) on 16 vCPUs, summing to 4.4 min.", "r²SCAN+rVV10 relaxation in a fixed cell, 3 runs (24 atoms, cell with vacuum): from 43 s (30 k-points, 9 steps) to 65 s (40 k-points, 5 steps) on 16 vCPUs, summing to 2.8 min.", "r²SCAN+rVV10 single point, 6 runs: from 30 s (12 atoms, 810 k-points) to 1.7 min (12 atoms, 735 k-points) on 16 vCPUs, summing to 6.4 min.", "Together these used 3.6 vCPU-hours.", "These runs were for 3 cuts of its faces together."]}}